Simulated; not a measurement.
{"material": "amorphous B₆₂N₂₉C₉ at 3.236 g/cm³", "nominal_atomic_percent": {"B": 62.0, "C": 9.0, "N": 29.0}, "how_its_cells_were_made": "Learned potentials (NEPs) cooled 6 melts of about 100 atoms (starting temperature 4600 to 4900 K) at 10 to 43 K/ps, at the stated density. Of several coolings of each, the amorphous one of lowest energy was annealed by the learned potential PET-MAD. The amorphous ones were 6 from NEP89. VASP, in r²SCAN+rVV10 without spin, then relaxed each glass's atoms at 0 K. Springs hindered gas molecules from forming while it was hot. The density is an input. So fast a quench leaves far more dangling bonds than a real film has, and the composition may really crystallise or unmix.", "cell": "Number 1 of 6. One cell's values scatter about the glass's.", "atoms_in_the_cell": {"B": 61, "C": 9, "N": 29}, "structure": {"method": "A learned potential's quench, last relaxed in r²SCAN+rVV10 by our DFT code.", "cubic_cell_side_angstrom": 8.445, "positions_angstrom": {"B": [[7.36, 1.72, 2.36], [7.38, 6.77, 3.93], [6.72, 2.69, 4.41], [6.35, 3.04, 2.75], [1.5, 0.3, 1.38], [5.47, 1.32, 0.99], [7.31, 6.75, 1.39], [0.67, 1.53, 2.05], [0.62, 3.44, 3.99], [6.53, 0.29, 2.81], [3.87, 1.95, 2.84], [6.16, 4.28, 8.01], [4.43, 5.96, 8.41], [0.82, 1.76, 0.4], [5.35, 4.32, 5.57], [7.6, 4.26, 6.05], [1.2, 1.78, 7.22], [0.87, 7.52, 2.51], [3.76, 3.89, 7.29], [1.47, 0.47, 3.17], [5.42, 1.51, 4.97], [3.83, 0.44, 2.01], [7.77, 1.09, 0.94], [5.88, 5.5, 1.88], [7.62, 3.68, 1.76], [2.09, 5.75, 7.81], [0.4, 0.89, 4.69], [2.65, 3.04, 2.69], [3.99, 5.01, 3.58], [1.59, 5.92, 4.23], [2.01, 3.54, 0.31], [0.67, 5.6, 5.8], [5.86, 6.29, 4.32], [3.63, 7.83, 5.92], [0.88, 5.24, 1.7], [5.6, 2.04, 6.89], [3.1, 7.78, 0.05], [7.24, 5.04, 3.96], [0.6, 7.4, 0.36], [2.74, 5.6, 1.75], [6.12, 7.51, 0.58], [8.24, 2.72, 6.25], [4.51, 7.15, 2.12], [7.66, 2.34, 8.3], [4.28, 0.07, 4.49], [4.31, 3.75, 1.28], [3.44, 1.69, 8.25], [1.43, 3.56, 7.07], [8.18, 5.07, 8.06], [2.86, 1.83, 6.47], [7.32, 0.22, 7.2], [6.23, 6.43, 6.74], [1.95, 7.82, 6.3], [4.19, 0.95, 6.02], [8.27, 7.77, 5.09], [5.05, 2.71, 3.82], [2.96, 3.84, 4.95], [2.06, 1.47, 4.5], [3.79, 6.13, 5.84], [4.44, 8.19, 7.5], [6.56, 7.76, 4.89]], "C": [[5.1, 2.54, 1.93], [1.53, 0.9, 5.97], [3.21, 0.54, 3.43], [4.98, 6.13, 3.09], [7.61, 8.18, 0.21], [7.15, 1.75, 7.0], [5.4, 8.39, 1.73], [0.29, 4.85, 4.55], [1.41, 2.85, 1.67]], "N": [[3.51, 5.45, 7.3], [4.91, 1.22, 8.04], [6.65, 4.07, 4.98], [7.04, 5.24, 7.14], [5.23, 3.56, 6.94], [2.9, 0.59, 0.87], [2.76, 3.35, 6.32], [5.24, 4.86, 0.65], [8.18, 2.29, 4.67], [1.05, 6.94, 5.39], [0.52, 3.84, 2.28], [3.6, 6.66, 1.08], [7.47, 3.73, 0.27], [2.03, 2.96, 4.1], [1.96, 5.0, 0.68], [7.7, 7.43, 2.64], [5.4, 7.0, 7.86], [3.44, 3.17, 0.16], [8.4, 5.99, 0.79], [0.99, 5.03, 7.09], [4.42, 3.84, 4.49], [1.55, 6.19, 2.72], [6.78, 4.55, 2.58], [5.82, 0.31, 4.2], [3.38, 4.39, 2.38], [2.92, 5.4, 4.71], [1.8, 7.27, 7.82], [5.28, 5.83, 5.66], [7.03, 7.66, 6.25]]}}, "density": {"method": "It's an input.", "g_per_cm3": 3.24}, "pressure": {"method": "The static pressure at that density, in r²SCAN+rVV10 by our DFT code.", "known_error": "It was within 1.5 GPa of VASP's in 19 films. It depends on the quench, and isn't a prediction of a deposited film's stress.", "caution": "Some of these results are doubtful; see the notes after them.", "gpa": 26.0, "notes_on_the_results": {"caution": ["At this density the quenched network is strongly compressed, so the values below aren't those of a film that is free of stress."]}}, "thermal_conductivity": {"method": "Calculated by the harmonic theory of Allen and Feldman, in r²SCAN+rVV10 without spin, by our plane-wave PAW DFT code. That relaxed the cell's atoms again at its volume, to 0.003 eV/Å, and found its force constants by perturbation theory, at 500 eV and the k-point (¼, ¼, ¼). They were interpolated to 4×4×4 wavevectors, with the long-ranged forces of the Born charges. A mode's diffusivity sums its couplings to the others by the heat flux, and we gave that sum's delta function a Gaussian's standard deviation of 2.7 meV, which is four spacings of the lower half of the modes. The modes have Bose–Einstein statistics, and the structure is frozen at every temperature. Anharmonicity, the long free paths of sound waves, any electrons' heat and a film's interfaces are left out.", "known_error": "It failed its check, and can read far too low. For 17 films of silicon nitride, silicon and carbon at room temperature, it gave a median 0.7 of the measured value, and 0.4 to 1.0 for eight in ten. It told them apart no better than one constant does. Hydrogenated silicon came out at a third of the measured value, and a bulk diamond-like carbon at under a tenth. Three carbon films read 0.8 to 1.5 at room temperature, and 0.4 to 0.9 at 100 K.", "cautions": ["Some of these results are doubtful; see the notes after them."], "at_300_k_w_per_m_k": 2.37, "along_x_y_and_z_at_300_k_w_per_m_k": [2.23, 2.42, 2.45], "by_temperature_w_per_m_k": {"100 K": 0.509, "150 K": 1.01, "200 K": 1.52, "250 K": 1.98, "300 K": 2.37, "400 K": 2.93, "500 K": 3.3, "600 K": 3.54}, "notes_on_the_results": {"cautions": ["In this cell, halving or doubling the Gaussian changes the value at 300 K by 16%.", "In this cell, halving or doubling the Gaussian changes the value at 100 K by 47%."]}}, "dielectric_response": {"method": "Perturbation theory in r²SCAN+rVV10 by our DFT code, on a shifted 2×2×2 mesh, with the ions' part from the harmonic modes at Γ. One soft mode can dominate that part in a cell.", "known_error": "These weren't checked against measurements, and defect levels in a quenched cell's gap can inflate them. In 16 cells the electronic constant was a median 7% above that of a method in VASP, and the static one 11%.", "electronic_dielectric_constant": 9.31, "static_dielectric_constant": 16.8, "mean_born_charges_e": {"B": 1.34, "C": -1.84, "N": -2.24}}, "run_times": ["r²SCAN+rVV10 relaxation, perturbation theory with a field and Allen–Feldman sums in our DFT code (99 atoms): 304 s on 16 vCPUs (AMD EPYC)."]}